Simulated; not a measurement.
{"step": "CH2C* → CH2* + C*", "face": "Ir(100)", "about": "Part of a network of reactions for the thermal atomic layer deposition of Ir on itself. The slab was cut from the crystal at rev-vdW-DF2's lattice (a = 3.859 Å), and is 7.7 Å thick, with its lowest 60% of atoms held. In rev-vdW-DF2 its surface energy is 22% above that of the lowest face that was tried, (111). In rev-vdW-DF2's tests of this slab with Cl, CO and an adatom, a finer k-mesh than the energies' moved an energy of adsorption by up to 0.009 eV (0.5%), a wider cell (where the site was the same) by 0.02 eV (0.9%), and more held layers by 0.06 eV (3.3%), where the percentages are of those energies' mean size. This face is as it was cut. A real clean Ir(100) takes on a denser, nearly hexagonal top layer, which many adsorbates undo, and which wasn't calculated.", "method": "Plane-wave PAW DFT in our DFT code. rev-vdW-DF2 made the structures and vibrations, from starts that learned potentials proposed, and r²SCAN+rVV10, optB88-vdW and RPBE are single points on those structures. optB88-vdW is close kin to rev-vdW-DF2, so their agreement shows little, and RPBE has no dispersion, so it binds large fragments too weakly. A star marks what is adsorbed. Each fragment is alone in its cell on a clean face, where a film that grows is crowded and rough. Energies are electronic, with no zero-point energy unless they say so. The slab is Ir80, with its lowest 48 atoms held, in a cell of 1.19 nm² by 22.5 Å, with a dipole correction. Its k-mesh is 2×2 shifted for structures and 3×3 shifted for energies, which are extrapolated from a Gaussian smearing of 0.2 eV. Each energy had a search for lower electronic states. rev-vdW-DF2's also tested for a magnet, and the other methods have spin only where it found one. Wavenumbers are with the slab held still, so by the reduced mass the stretch of a bond to one of its atoms is too low, by up to about half where that atom is much the lighter. Reactants and products are each at their lowest found, and apart, from runs that aren't among those timed here. Atoms count as bonded within 1.22 times the sum of their covalent radii plus 0.1 Å, and hollows of different stacking aren't told apart.", "search": "The learned potential PET-MAD began 18 scans and 40 guesses with the bonds half made, and refined the lowest, which it also tried at 24 other places. Another learned potential climbed from 32 copies of the lowest tops. DFT tried 3 of the lowest paths, and a lower one may exist. Moves between sites and conformers are taken to be faster than the step. One calculator jumped between all these structures, which is the likely cause of any warning on its trajectory's energy.", "known_errors": ["Against 15 barriers of small molecules on Ru, Rh, Ir and NiAl, derived from measurements (three are those of functionals that match molecular beams, one of them RPBE), the mean absolute error was 0.41 eV (46% of the mean size) in rev-vdW-DF2, 0.50 (55%) in r²SCAN+rVV10, 0.35 (39%) in optB88-vdW and 0.16 (18%) in RPBE. On average rev-vdW-DF2 put the 7 from the gas 0.56 eV (77%) too low, the 5 splittings on the surface 0.29 eV (31%) too low and the 3 recombinations 0.28 eV (22%) too high. In rev-vdW-DF2, 29 differences between them of over 0.2 eV (0.87 on average) were 58% off, and 86% had the right sign. So rev-vdW-DF2 missed our pass mark (0.2 eV and 25%, with differences under 50% off and 85% right in sign). RPBE met it. Trends between faces are barely tested. No measured case had a halogen, a precursor or a large ligand, or was on Mo or a silicide.", "A random 162 steps were searched again on PET-MAD alone, about three times as hard and from another seed. In rev-vdW-DF2 its top was over 0.1 eV lower (about 14% of a typical barrier) in 24, and that much higher in 11. Only 10 of the lower ones were converged saddles that lead to the products, and those were at most 0.5 eV lower.", "As a test of the program alone, VASP made r²SCAN+rVV10 single points on the same structures for 1099 steps of smaller fragments without spin. Its barriers differed from our DFT code's by a mean 0.004 eV (0.6% of their mean size), and by at most 0.03."], "outcome": "The top is a saddle that was converged on DFT's forces, with a negative curvature along its mode. DFT relaxations from its two sides gave the structures before and after it. Those could stop at 0.05 eV/Å, so either may be a shelf and no true minimum.", "top_above_the_reactants_eV": {"rev-vdW-DF2": 1.39, "r²SCAN+rVV10": 1.43, "optB88-vdW": 1.45, "RPBE": 1.44, "range": "0.06 eV, 4% of their mean size (0.06 eV without RPBE)"}, "reaction_energy_eV": {"rev-vdW-DF2": -0.11, "r²SCAN+rVV10": -0.19, "optB88-vdW": -0.09, "RPBE": -0.08, "range": "0.11 eV, 94% of their mean size (0.10 eV without RPBE)", "signs": "agree"}, "rates": {"about": "By transition-state theory, at kT/h over the highest in free energy of the top and the two sides, with no tunnelling, diffusion or count of equivalent paths. Where two fragments meet, a constant is per site, and is to be multiplied by both coverages. The adsorbate's atoms vibrate harmonically on a rigid slab, with imaginary modes and those under 50 cm⁻¹ raised to that, which understates the entropy of what is loosely bound.", "°C": [200, 300, 400], "forward": {"rev-vdW-DF2_zero_point_change_to_the_top_eV": -0.09, "rev-vdW-DF2_prefactor_over_the_top_at_300_°C_per_s": "7.7e+12", "log10_rate_constant_per_s": {"rev-vdW-DF2": [-1.0, 1.5, 3.2], "r²SCAN+rVV10": [-1.4, 1.2, 3.0], "optB88-vdW": [-1.6, 1.0, 2.8], "RPBE": [-1.5, 1.1, 2.9], "range": [0.6, 0.5, 0.4], "range_without_RPBE": [0.6, 0.5, 0.4]}}, "backward": {"rev-vdW-DF2_zero_point_change_to_the_top_eV": -0.04, "rev-vdW-DF2_prefactor_over_the_top_at_300_°C_per_s": "7.8e+12", "log10_rate_constant_per_s": {"rev-vdW-DF2": [-2.7, 0.1, 2.0], "r²SCAN+rVV10": [-3.9, -1.0, 1.1], "optB88-vdW": [-3.1, -0.3, 1.7], "RPBE": [-2.9, -0.1, 1.9], "range": [1.2, 1.1, 0.9], "range_without_RPBE": [1.2, 1.1, 0.9]}}}, "in_rev-vdW-DF2": {"apart": {"CH2C*": "C to 4 Ir; C to 1 Ir", "CH2*": "C to 2 Ir", "C*": "C to 4 Ir"}, "along_the_path": {"before": {"eV_against_the_top_on_the_structures_mesh": -1.38, "parting_C1–C2_Å": 1.43, "bonded": "C to 4 Ir; C to 1 Ir"}, "top": {"eV_against_the_top_on_the_structures_mesh": 0.0, "parting_C1–C2_Å": 1.82, "bonded": "C to 4 Ir; C to 2 Ir"}, "after": {"eV_against_the_top_on_the_structures_mesh": -0.73, "parting_C1–C2_Å": 2.49, "bonded": "C to 5 Ir; C to 2 Ir"}}, "at_the_top": {"bonds_to_the_slab_Å": {"C1–Ir(s)": [2.02, 2.05, 2.06, 2.08], "C2–Ir(s)": [2.09, 2.26]}, "own_bonds_Å": {"C1–C2": 1.82, "C2–H3": 1.1, "C2–H4": 1.1}, "bader_charge_e": -0.56, "bader_charges_e": {"C1": -0.48, "C2": -0.29, "H3": 0.11, "H4": 0.09}, "work_function_eV": {"clean": 5.81, "with_it": 5.51}, "d_band_centre_of_the_bonded_atoms_when_clean_eV": -2.02, "largest_move_of_a_slab_atom_Å": 0.2, "wavenumbers_cm-1": "502i 217 245 426 487 535 570 708 822 1308 2902 3038", "structure_Å": "C1 0.00 0.00 0.63; C2 0.17 -1.37 1.81; H3 -0.15 -2.38 2.12; H4 0.26 -0.71 2.68; Ir(s) -1.39 -1.39 0.17; Ir(s) -1.37 1.42 0.07; Ir(s) 1.47 -1.41 0.18; Ir(s) 1.41 1.40 0.06"}}, "run_times": ["a search for a fragment's poses with the learned potential PET-MAD (84 atoms): 176 s on 16 vCPUs (AMD EPYC).", "a search for a step's saddles with the learned potential PET-MAD (84 atoms): 722 s on 16 vCPUs (Intel Xeon).", "rev-vdW-DF2 search for a saddle and its ends in our DFT code, with the learned potential PET-MAD choosing the steps (84 atoms): 727 s on 16 vCPUs (AMD EPYC).", "rev-vdW-DF2 relaxation of a slab in our DFT code (80 atoms): 58 s on 16 vCPUs (Intel Xeon).", "rev-vdW-DF2 single point on a slab in our DFT code, with a search for lower electronic states, 3 runs (80 to 84 atoms): 42 to 512 s each on 16 vCPUs (AMD EPYC).", "r²SCAN+rVV10 single point on a slab in our DFT code, with a search for lower electronic states, 2 runs (80 to 84 atoms): 184 to 284 s each on 16 vCPUs (AMD EPYC, Intel Xeon).", "optB88-vdW single point on a slab in our DFT code, with a search for lower electronic states, 2 runs (80 to 84 atoms): 99 to 109 s each on 16 vCPUs (AMD EPYC, Intel Xeon).", "RPBE single point on a slab in our DFT code, with a search for lower electronic states, 2 runs (80 to 84 atoms): 84 to 99 s each on 16 vCPUs (Intel Xeon).", "searches for saddles and their ends with a learned potential, and not DFT (84 atoms): 28 s on one shared H100.", "rev-vdW-DF2 force constants of an adsorbate by finite differences in our DFT code (84 atoms): 534 s on 16 vCPUs (AMD EPYC)."]}